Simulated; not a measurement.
{"formula": "Li2CeSe2S", "space_group": "Cmmm", "property": "spin–orbit splittings at the band edges", "method": {"name": "r²SCAN with spin–orbit coupling", "program": "dft", "known_error": "In our tests on 11 semiconductors with no atom heavier than tellurium, r²SCAN's split-off energies were typically 5% under the measured ones (in Carrier and Wei, arXiv:cond-mat/0403409), while its gaps are usually too narrow, and its spin splittings have had only one test against measurement (Sakano et al., arXiv:1205.3005)."}, "notes": ["The bands, and so the gap, were made self-consistent with spin–orbit coupling, with no atom moved.", "The crystal has an inversion, which with time reversal keeps every level twofold, so no band's spins are split.", "Coordinates of k are in the reciprocal axes of the conventional cell.", "The remaining notes are on the crystal's structure and ground state.", "r²SCAN leaves the 4f electron of trivalent Ce at the Fermi level, which can make an insulator a metal. A partly filled 4f shell has several states in r²SCAN, and a calculation can end in one that is up to 0.1 eV per atom above the lowest."], "caution": "The crystal's structure or ground state is in some doubt; see the notes after the results.", "values": {"r²SCAN_gap_without_the_coupling_eV": 0.86, "r²SCAN_gap_with_the_coupling_eV": 0.76, "valence_top_at": "near k = (0.56, 0, 0)", "conduction_bottom_at": "near k = (0.5, 0, 0)", "valence_spin_splitting_meV": 0, "valence_spin_splitting_coefficient_α_eV_Å": 0, "conduction_spin_splitting_meV": 0, "conduction_spin_splitting_coefficient_α_eV_Å": 0}, "structure": {"cell": {"a": 5.507, "b": 12.441, "c": 4.188}, "sites": [["Li", "4i", 0, 0.1313, 0], ["Ce", "2c", 0.5, 0, 0.5], ["Se", "4i", 0, 0.348, 0], ["S", "2d", 0, 0, 0.5]], "relaxed_in": "r²SCAN", "starting_structure": "a calculated one, made by putting other elements into a structure from the Materials Project or the Crystallography Open Database and relaxing it with the learned potential PET-OMat"}, "ground_state": {"method": "r²SCAN", "program": "dft", "energy_above_hull_meV_per_atom": 53, "magnetic_order": "none"}, "notes_on_the_results": {"notes": ["Without the coupling, neither edge is a threefold level that lies clear of the other bands, so no split-off energy is given.", "The remaining notes are on the crystal's structure and ground state.", "At its size, the gap in r²SCAN is typically 20 to 40% too narrow, by our tests, and can be under half the real one.", "Its Ce comes out tetravalent, with no moment, which is doubtful in a compound without N, O, F or Cl: in our tests Ce was trivalent in all 30 such compounds that had a gap and a measured structure, though most of their formulas ask for that. So the real crystal, if it exists, may have moments on Ce, and then a narrower gap or none, whatever the method's usual error."]}, "run_times": {"this_property": ["r²SCAN+SOC single point with band energies (6 atoms, 120 k-points, with a search for the band edges over many further k-points): 8 s on 16 vCPUs (Intel Xeon)."]}}